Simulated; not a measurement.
{"formula": "Cs2TcCl5F", "space_group": "I4mm", "property": "band gap", "method": {"name": "HSE06, without phonons or spin–orbit coupling", "program": "dft", "known_error": "In our one test on a magnet of a 4d or 5d metal HSE06's gap was about 2 eV wider than the measured one, and in 44 magnetic insulators of 3d metals it missed by 0.7 eV on average."}, "notes": ["Whether the gap is direct is judged in the zone of the magnetic cell, which is twice as large as the crystal's primitive cell and folds its bands.", "Excitations within a partly filled d shell can absorb light far below this gap.", "The remaining notes are on the crystal's structure and ground state.", "r²SCAN+rVV10 can choose the wrong magnetic order, or give one to a crystal that really has none."], "structure": {"cell": {"a": 7.064, "c": 10.214}, "sites": [["Cs", "4b", 0, 0.5, 0], ["Tc", "2a", 0, 0, 0.2494], ["Cl", "2a", 0, 0, 0.0178], ["Cl", "8c", 0.2369, 0.2369, 0.2514], ["F", "2a", 0, 0, 0.4391]], "relaxed_in": "r²SCAN+rVV10", "starting_structure": "a calculated one from the Alexandria database"}, "values": {"band_gap_eV": 3.41, "gap_type": "indirect, but nearly direct", "least_direct_gap_eV": 3.43}, "ground_state": {"method": "r²SCAN+rVV10", "program": "dft", "energy_above_hull_meV_per_atom": 22, "band_gap_eV": 2.15, "magnetic_order": "antiferromagnetic"}, "run_times": {"this_property": ["HSE06 single point with band energies (18 atoms, 3×3×3 k-mesh, bands at 7 k-points, spin-polarised): 64 s on 16 vCPUs (Intel Xeon)."]}}